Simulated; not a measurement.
{"formula": "GaP", "space_group": "F-43m", "property": "point defect", "of": {"defect": "N on P's site"}, "method": {"name": "HSE06 supercell at one k-point, with the atoms relaxed from where r²SCAN left them after a search in PBEsol, and corrected for its size, with r²SCAN's changes of energy in a larger supercell of 128 atoms", "program": "VASP 6.6.1, with our DFT code for the band gap and the permittivities, and pydefect 0.10.1 for the correction", "known_error": "This sort of defect wasn't checked systematically, but donors' levels deeper than 0.1 eV were 0.3 eV from measured ones on average, and anion vacancies' 0.5 eV; those tests had no larger supercell and no relaxation in the hybrid."}, "notes": ["An electron that might trap itself beside it wasn't sought. Only the nearest neighbours are listed, so longer bonds may be left out.", "The remaining notes are on the crystal's structure and ground state.", "The gap in r²SCAN is typically 20 to 30% too narrow, by our tests."], "caution": "Some of these results are doubtful; see the notes after them.", "values": {"host_band_gap_eV": 2.27, "stable_charges": [0, -1], "transition_levels": [{"charges": "0/-1", "above_valence_band_eV": 2.25, "below_conduction_band_eV": 0.02}]}, "measured": ["Measured on GaP (F-43m): defect level below the conduction band 0.01 eV (for N, isoelectronic acceptor, N on P site).", "Measured on GaP (F-43m): defect level below the conduction band 0.01 eV (for N, isoelectronic trap (acceptor-like), N on P site)."], "structure": {"cell": {"a": 5.452}, "sites": [["Ga", "4a", 0, 0, 0], ["P", "4c", 0.25, 0.25, 0.25]], "relaxed_in": "r²SCAN", "starting_structure": "a measured one from the Crystallography Open Database"}, "ground_state": {"method": "r²SCAN", "program": "our DFT code", "energy_above_hull_meV_per_atom": 0, "magnetic_order": "none"}, "notes_on_the_results": {"notes": ["Charges from +2 to −2 were calculated, in a supercell of 54 atoms whose images lie 11.6 Å apart. There, at one mean-value k-point, away from Γ, VASP relaxed 14 defect structures with PBEsol, and then, with r²SCAN, the best at each charge that the defect held. A relaxation stops, often at its first step in the second functional, once it is predicted to gain under 4 meV more in the first or 8 meV in the second, and that gain is counted. One that runs out of steps may have up to 50 meV left. The size correction (after Kumagai and Oba) uses a static permittivity of 11.4.", "VASP then relaxed the perfect cell and five of the defect's structures in HSE06, on the same lattice. The perfect cell's atoms hardly moved. The valence-band top is the perfect cell's highest level, moved by r²SCAN's step from its k-point to the true top, and the gap of 2.3 eV is HSE06's by our DFT code.", "With r²SCAN, VASP also relaxed the states that are stable or nearly so in a larger supercell, of 128 atoms whose images lie 15.4 Å apart, and corrected them likewise. That changed their energies by −0.13 eV at 0, −0.06 eV at −1 and −0.04 eV at −2. HSE06 wasn't run in that cell, and its energies at those charges are given the same changes.", "As the Fermi level rises through the gap, the defect's charge goes from 0 to −1. (0/−1) lies 2.25 eV above the valence-band top and 0.02 eV below the conduction-band bottom. No positive state was found to be stable in the gap.", "Counting from the valence-band top, the study from r²SCAN's energies, in the same gap, has no level in the gap.", "At a charge of 0, it has 4 Ga at 2.08 Å, where P had 4 Ga at 2.36 Å. At a charge of −1, with one unpaired electron and 52% of the atoms' spin on one N and three Ga, it has 4 Ga at 2.05 Å, where P had 4 Ga at 2.36 Å.", "The defect's own relaxation in HSE06 gained 0.01 eV at +2, 0.01 eV at +1, 0.01 eV at 0, 0.01 eV at −1 and 0.01 eV at −2.", "The level (0/−1) lies so near the conduction-band bottom that the charge −1 may not be stable."]}, "run_times": {"this_property": ["Our DFT code, r²SCAN single point (2 atoms, 6×6×6 k-mesh): 5 s on 4 vCPUs (Intel Xeon).", "Our DFT code, HSE06 single point with band energies (2 atoms, 6×6×6 k-mesh, bands at 2 k-points): 8 s on 16 vCPUs (AMD EPYC).", "Our DFT code, r²SCAN single point with band energies (2 atoms, 432 k-points, bands at 4 k-points): 2 s on 4 vCPUs (AMD EPYC 9R45).", "Our DFT code, r²SCAN DFPT Γ-point phonons, permittivity and Born charges with their ground state (2 atoms, 7×7×7 k-mesh, 12×12×12 k-mesh for the density and further k-points of its own for the field's response): 9 s on 4 vCPUs (Intel Xeon 6975P-C).", "pydefect, finite-size charge corrections, 22 runs: 1 to 3 s each on 4 vCPUs (AMD EPYC), summing to 44 s.", "Its runs, timed or not, include those on the perfect crystal, and the semilocal search for the defect's structures."]}}